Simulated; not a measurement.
{"formula": "MnSn3Br6Cl2", "space_group": "C2/m", "property": "magnetic ordering temperature, exchange couplings and magnons", "method": {"name": "r²SCAN+U+rVV10 (U = 1.7 eV on Mn) fit to collinear orders' energies, with a classical Monte Carlo", "program": "The DFT code and UppASD 6.0.2", "known_error": "On oxides and fluorides with a U it was mostly too low, and came within a quarter of the measured ordering temperature for 7 of 9 in our first test but only 1 of 11 in a second, where it gave 0.1 to 2 times the measured one, and it was far too high for a ferromagnetic iodide."}, "notes": ["The couplings are from the energies of collinear orders, with the relaxed crystal held. 10 runs were made, in cells of up to 24 atoms. The k-meshes have 18 points.", "The Curie–Weiss temperature is much rougher than an ordering temperature, and can have the wrong sign where couplings compete.", "With the same couplings, quantum spins S would have mean-field and Curie–Weiss temperatures (S + 1)/S times as large as these classical ones.", "With a U the couplings and magnons may still be too strong. Classical spins order too low, which can hide that in the temperature.", "The values leave out spin–orbit coupling.", "The remaining notes are on the crystal's structure and ground state.", "In our tests on five chlorides and bromides, the gap in r²SCAN with a U was up to 1.5 eV too narrow.", "r²SCAN+U+rVV10 can choose the wrong magnetic order, or give one to a crystal that really has none."], "caution": "Some of these results are doubtful; see the notes after them.", "structure": {"cell": {"a": 14.438, "b": 8.205, "c": 6.354, "beta": 92.74}, "sites": [["Mn", "2a", 0, 0, 0], ["Sn", "2d", 0, 0.5, 0.5], ["Sn", "4e", 0.25, 0.25, 0], ["Br", "4i", 0.1449, 0, 0.7491], ["Br", "8j", 0.0817, 0.2359, 0.2455], ["Cl", "4i", 0.3297, 0, 0.2608]], "relaxed_in": "r²SCAN+U+rVV10 (U = 1.7 eV on Mn)", "starting_structure": "a calculated one from the Alexandria database"}, "values": {"neel_temperature_K": null}, "ground_state": {"method": "r²SCAN+U+rVV10", "program": "dft", "energy_above_hull_meV_per_atom": 77, "magnetic_order": "antiferromagnetic"}, "notes_on_the_results": {"notes": ["The fit is too poor for any of the figures below to be given as a value. Such a misfit comes from couplings of more than two spins, from orbitals that are filled differently in different orders, or from longer couplings than could be fitted.", "They are fitted to E = −Σ J e·e over pairs of unit vectors, so a positive J favours parallel spins. There are 3 couplings, out to 8.3 Å, which take in those of longer bonds. Of the couplings, 2 are too small to tell from none, and taken as none. The fit misses the energies by 0.44 meV per spin, where those energies span 1.7 meV per spin. The spins are Mn 5.0 μB, by the orders' net moments.", "The chief couplings in meV, each with the first atom's number of such neighbours and how their spins lie: Mn–Mn −0.48 (2 at 6.35 Å, opposed).", "All of one atom's couplings add up to: Mn +0.97 meV. In such a sum each counts as positive where it favours this order. In the model, parallel spins lie 0.97 meV per spin above this order, with the structure held.", "In the model this order is stable against every small turn, so no spiral, canting or other order lies lower.", "In a classical Monte Carlo (UppASD) it orders at 0.13 K, against 3.7 K in mean field. Its couplings of over a twentieth of the strongest join the spins only into chains. The Monte Carlo's figure then rests on what little holds the order together, and on the shape of the sample that was simulated, so it isn't given as a value. Whether and where the real crystal orders would also depend on quantum fluctuations and on the anisotropy, which is left out. The Curie–Weiss temperature is −3.7 K for these classical spins.", "Magnons, by UppASD's linear spin-wave theory without anisotropy: their band is 0.39 meV wide, and long waves travel at 0.37 km/s in the fastest direction. The long waves' speed in the slowest direction couldn't be settled."]}, "run_times": {"this_property": ["r²SCAN+U+rVV10 single point, 10 runs (24 atoms, 18 k-points, spin-polarised): 6 to 26 s each on 16 vCPUs, summing to 2.2 min.", "UppASD, classical Heisenberg Monte Carlo temperature scan with the model's ground state and spin waves (2 spins and 2 couplings per cell, supercells of some thousands of spins): 25 s on 16 vCPUs (AMD EPYC).", "Together these used 41 vCPU-minutes."]}}